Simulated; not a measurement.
{"formula": "MnNiSb", "space_group": "F-43m", "property": "a calculation that gave no result", "of": "relaxed structure and ground state", "method": {"name": "OFR2", "program": "VASP 6.6.1", "in_general": "The crystal is relaxed with density functional theory in VASP, a plane-wave PAW code, using OFR2, a meta-GGA functional that takes the density's Laplacian in place of the orbitals' kinetic energy, with spin. DFT starts from a learned potential's guess (PET-MAD or PET-OMat) where that lies near the starting structure, and from the starting structure too where the guess goes far. A few collinear magnetic orders are tried wherever a moment survives, and the relaxation keeps the starting symmetry unless such an order lowers it. All this is at 0 K, for perfectly ordered crystals, without zero-point energy, spin–orbit coupling, a Hubbard U or long-range dispersion forces. VASP gives the energies, forces and stresses, and our own optimiser moves the atoms and the cell, with the stress corrected for the finite cutoff. In our tests 14 of 17 magnets with up to four atoms gave a result, for 4 to 38 core-hours each, and most larger ones hadn't after three hours on 16 CPUs. Its stress missed its energy's slope by enough to move the volumes of elemental H, Mn and Fe by 4 to 5%, and its forces on Zr were noisy by up to 0.08 eV/Å. Two elements that it doesn't take here converged in it to energies that seem too low by over 0.1 eV per atom, and a compound could do the same."}, "notes": ["Its times may leave out other runs that it had begun."], "structure": {"relaxed_in": null, "starting_structure": "a measured one from the Crystallography Open Database", "before_relaxation": {"space_group": "F-43m", "cell": {"a": 5.927}, "sites": [["Mn", "4a", 0, 0, 0], ["Ni", "4c", 0.25, 0.25, 0.25], ["Sb", "4b", 0.5, 0.5, 0.5]]}}, "notes_on_the_results": {"notes": ["The electrons did not reach self-consistency."]}, "run_times": {"this_calculation": ["VASP, OFR2 single point, 4 runs (spin-polarised, light settings): from 2.0 min (3 atoms, 5×5×5 k-mesh) to 7.7 min (6 atoms, 256 k-points) on 4 vCPUs (AMD EPYC), summing to 21 min.", "VASP, OFR2 single point, 3 runs (spin-polarised): from 10 min (12 atoms, 128 k-points, light settings) to 15 min (6 atoms, 490 k-points) on 16 vCPUs, summing to 38 min.", "The learned potential PET-OMat, finite-difference Hessian to precondition DFT's relaxation, 3 runs: from 6 s to 9 s (both of those: 3 atoms) on 4 vCPUs (AMD EPYC), summing to 22 s.", "VASP, OFR2 relaxation, with its SCF unconverged (3 atoms, 7×7×7 k-mesh, spin-polarised): 3.9 h on 4 vCPUs (AMD EPYC).", "VASP, OFR2 relaxation, with its SCF unconverged, 4 runs (spin-polarised): from 41 min (6 atoms, 245 k-points) to 74 min (3 atoms, 13×13×13 k-mesh) on 16 vCPUs, summing to 4.2 h.", "VASP, check of an input that wasn't run, unfinished: 2 s on 4 vCPUs (AMD EPYC).", "VASP, check of an input that wasn't run, unfinished, 2 runs: 2 s each on 16 vCPUs (AMD EPYC).", "VASP, OFR2 relaxation (3 atoms, 7×7×7 k-mesh, spin-polarised, 10 steps): 3.0 h on 4 vCPUs (AMD EPYC).", "Together these used 107 vCPU-hours."]}}